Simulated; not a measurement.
{"formula": "YRhAg", "space_group": "P6_3/mmc", "property": "Bader charges", "method": {"name": "r²SCAN, with Bader's analysis of the density", "program": "our DFT code", "known_error": "In our tests on over 100 crystals, our DFT code's and VASP's mean charges of an element differed by 0.01 e in the median, and by about 0.3 e at most, in perchlorates, where our DFT code's match a calculation with all the electrons."}, "notes": ["A Bader charge is not an oxidation state: in a salt it's usually smaller, and in an alloy it also counts how the atoms share the space.", "Our own script averages the atoms' charges, and gives any maximum of the density on a bond between two like atoms of a non-metal or metalloid to those atoms.", "Electrons between the atoms, as in an electride, count as an atom's unless the density has a maximum there."], "values": {"mean_charges_e": {"Y": 1.67, "Rh": -1.25, "Ag": -0.41}, "mean_basin_volumes_Å3": {"Y": 14.3, "Rh": 23.5, "Ag": 20.1}}, "structure": {"cell": {"a": 4.882, "c": 5.615}, "sites": [["Y", "2c", "1/3", "2/3", 0.25], ["Rh", "2d", "1/3", "2/3", 0.75], ["Ag", "2a", 0, 0, 0]], "relaxed_in": "r²SCAN", "starting_structure": "a calculated one from the Alexandria database"}, "ground_state": {"method": "r²SCAN", "program": "our DFT code", "energy_above_hull_meV_per_atom": 101, "magnetic_order": "none"}, "run_times": {"this_property": ["Our DFT code, r²SCAN single point with Bader charges (6 atoms, 900 k-points): 23 s on 4 vCPUs (Intel Xeon)."]}}